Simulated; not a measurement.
{"material": "Si₀.₅₉₃₇₅Ge₀.₄₀₆₂₅/Si₀.₂₁₈₇₅Ge₀.₆₅₆₂₅Sn₀.₁₂₅ on Si₀.₂₅Ge₀.₇₅(001)", "family": "junctions of silicon, germanium and tin", "design": {"substrate": "Si0.25Ge0.75", "face": "001", "first": "Si0.59375Ge0.40625", "second": "Si0.21875Ge0.65625Sn0.125"}, "junction": "Si₀.₅₉₃₇₅Ge₀.₄₀₆₂₅/Si₀.₂₁₈₇₅Ge₀.₆₅₆₂₅Sn₀.₁₂₅ on Si₀.₂₅Ge₀.₇₅(001)", "substrate": "Si0.25Ge0.75", "face": "001", "method": "VASP. Each layer is strained to the substrate's lattice and relaxed in r²SCAN+rVV10. Its band edges are HSE06's, plus the shift that spin–orbit coupling gives the valence edge in r²SCAN. A superlattice of the two, relaxed in r²SCAN, lines them up. An alloy's conduction edge is the centre of its lowest unfolded valley. Its valence edge comes from the centre of its cell's three top levels, split again by the standard three-band formula, with its parents' calculated splitting under this strain and the cell's own strength of spin–orbit coupling.", "check_against_measurements": {"summary": "Against 19 measured junctions on (001), the barrier for holes missed by 0.10 eV on average, which passed narrowly. Most were measured by only one laboratory each, 17 have pure silicon as one side, and only three differ in tin, by up to 10%. The four barriers for electrons all join silicon to alloys with at most 35% germanium, so those in germanium-rich or tin alloys are unchecked, as are junctions of germanium with its tin alloys, the (110) face and the gaps.", "properties": {"barrier for holes": {"bar": "met", "least_change_taken_as_resolved": "0.2 eV"}, "barrier for electrons": {"bar": "missed, with only four measured junctions against the six needed, though those were 0.05 eV off on average", "least_change_taken_as_resolved": "0.2 eV"}}}, "limits": "The atoms are at rest and the interfaces abrupt. Each layer is taken as coherent and uniform, whether or not it could be grown so. This method's gaps are mostly too small, by up to about 0.3 eV in cubic III–V compounds, 0.5 in cubic II–VI ones and 0.9 in ZnO, so it can close a narrow gap that is really open. Against the centre of the top levels in cells of 256 atoms, in r²SCAN without spin–orbit coupling, an alloy's valence edge was mostly within 0.04 eV, but up to 0.12 too low in alloys of very unlike anions, whose highest, partly localised level lay up to 0.18 above it. The small cell also mixes the valleys, so the conduction edge can lie 0.3 eV above the cell's lowest level, and is then uncertain by about 0.1.", "definition": "A barrier is the step in energy that a carrier meets in passing from the first layer into the second, as the mean of the superlattice's two interfaces. For electrons it is the second layer's conduction edge less the first's, and for holes the first layer's valence edge less the second's.", "barriers_eV": {"HSE06": {"electrons": 0.319, "holes": -0.438}, "HSE06 with spin–orbit coupling": {"electrons": 0.319, "holes": -0.519}}, "alignment_as_calculated": "of type II, with electrons in the first layer and holes in the second, whose edges lie 0.25 eV apart", "first_layer": {"material": "Si0.59375Ge0.40625", "cell": "one special quasirandom structure of 32 atoms", "unstrained_a_by_Vegards_law_A": 5.521, "mean_strain_in_plane_percent": 1.36, "strain_along_growth_axis_percent": -1.28, "mean_tensile_stress_in_plane_GPa": 2.4, "mean_bond_lengths_A": {"Ge–Ge": 2.446, "Si–Ge": 2.411, "Si–Si": 2.371}, "band_gap_eV": {"HSE06": 0.793, "HSE06 with spin–orbit coupling": 0.772}, "HSE06_valleys_above_conduction_edge_eV": {"Δ": [0.27, 0.27, 0.0], "X": [0.36, 0.35, 0.14], "L": [0.63, 0.61, 0.63, 0.61], "Γ": [1.69]}, "splitting_of_top_two_valence_bands_from_its_parents_under_this_strain_eV": 0.145, "small_cells_own_highest_level_above_the_valence_edge_eV": -0.001, "structure_before_relaxing": {"cell_A": [[7.914, 0.0, 0.0], [0.0, 7.914, 0.0], [0.0, 0.0, 10.903]], "symbols": ["Ge", "Si", "Si", "Si", "Ge", "Ge", "Si", "Si", "Ge", "Si", "Si", "Si", "Si", "Si", "Si", "Ge", "Ge", "Si", "Ge", "Si", "Si", "Ge", "Ge", "Ge", "Si", "Si", "Si", "Ge", "Si", "Ge", "Ge", "Si"], "positions_A": [[0.0, 0.0, 0.681], [1.978, 0.0, 2.044], [1.978, 1.978, 3.407], [0.0, 1.978, 4.77], [0.0, 0.0, 6.133], [1.978, 0.0, 7.496], [1.978, 1.978, 8.859], [0.0, 1.978, 10.221], [0.0, 3.957, 0.681], [1.978, 3.957, 2.044], [1.978, 5.935, 3.407], [0.0, 5.935, 4.77], [0.0, 3.957, 6.133], [1.978, 3.957, 7.496], [1.978, 5.935, 8.859], [0.0, 5.935, 10.221], [3.957, 0.0, 0.681], [5.935, 0.0, 2.044], [5.935, 1.978, 3.407], [3.957, 1.978, 4.77], [3.957, 0.0, 6.133], [5.935, 0.0, 7.496], [5.935, 1.978, 8.859], [3.957, 1.978, 10.221], [3.957, 3.957, 0.681], [5.935, 3.957, 2.044], [5.935, 5.935, 3.407], [3.957, 5.935, 4.77], [3.957, 3.957, 6.133], [5.935, 3.957, 7.496], [5.935, 5.935, 8.859], [3.957, 5.935, 10.221]]}, "structure_after_relaxing": {"cell_A": [[7.914, 0.0, 0.0], [0.0, 7.914, 0.0], [0.0, 0.0, 10.901]], "symbols": ["Ge", "Si", "Si", "Si", "Ge", "Ge", "Si", "Si", "Ge", "Si", "Si", "Si", "Si", "Si", "Si", "Ge", "Ge", "Si", "Ge", "Si", "Si", "Ge", "Ge", "Ge", "Si", "Si", "Si", "Ge", "Si", "Ge", "Ge", "Si"], "positions_A": [[0.015, 0.026, 0.708], [1.975, 0.003, 2.1], [1.988, 1.986, 3.413], [0.032, 2.009, 4.752], [0.014, -0.008, 6.079], [2.006, 0.0, 7.513], [1.959, 2.011, 8.853], [0.031, 1.984, 10.217], [0.011, 3.932, 0.714], [2.003, 3.956, 2.076], [1.956, 5.929, 3.392], [0.008, 5.903, 4.73], [0.037, 3.963, 6.097], [1.976, 3.956, 7.483], [2.01, 5.902, 8.846], [0.033, 5.931, 10.207], [3.942, -0.031, 0.715], [5.94, -0.02, 2.069], [5.923, 1.99, 3.418], [3.923, 1.982, 4.779], [3.943, 0.026, 6.101], [5.909, 0.004, 7.461], [5.959, 1.987, 8.873], [3.928, 2.012, 10.244], [3.946, 3.986, 0.721], [5.912, 3.98, 2.045], [5.957, 5.926, 3.395], [3.948, 5.933, 4.757], [3.921, 3.932, 6.119], [5.939, 3.951, 7.431], [5.901, 5.925, 8.865], [3.923, 5.902, 10.237]]}}, "second_layer": {"material": "Si0.21875Ge0.65625Sn0.125", "cell": "one special quasirandom structure of 32 atoms", "unstrained_a_by_Vegards_law_A": 5.713, "mean_strain_in_plane_percent": -2.05, "strain_along_growth_axis_percent": 1.55, "mean_tensile_stress_in_plane_GPa": -2.9, "mean_bond_lengths_A": {"Ge–Ge": 2.439, "Ge–Sn": 2.559, "Si–Ge": 2.405, "Si–Si": 2.359, "Si–Sn": 2.545, "Sn–Sn": 2.694}, "band_gap_eV": {"HSE06": 0.674, "HSE06 with spin–orbit coupling": 0.572}, "HSE06_valleys_above_conduction_edge_eV": {"Δ": [0.0, 0.0, 0.27], "X": [0.08, 0.12, 0.34], "L": [0.12, 0.11, 0.1, 0.1], "Γ": [0.5]}, "splitting_of_top_two_valence_bands_from_its_parents_under_this_strain_eV": 0.13, "small_cells_own_highest_level_above_the_valence_edge_eV": 0.028, "structure_before_relaxing": {"cell_A": [[7.914, 0.0, 0.0], [0.0, 7.914, 0.0], [0.0, 0.0, 11.65]], "symbols": ["Ge", "Ge", "Ge", "Ge", "Si", "Ge", "Si", "Ge", "Ge", "Ge", "Ge", "Ge", "Ge", "Ge", "Ge", "Ge", "Ge", "Si", "Ge", "Sn", "Ge", "Ge", "Si", "Sn", "Ge", "Ge", "Ge", "Si", "Si", "Si", "Sn", "Sn"], "positions_A": [[0.0, 0.0, 0.728], [1.978, 0.0, 2.184], [1.978, 1.978, 3.641], [0.0, 1.978, 5.097], [0.0, 0.0, 6.553], [1.978, 0.0, 8.01], [1.978, 1.978, 9.466], [0.0, 1.978, 10.922], [0.0, 3.957, 0.728], [1.978, 3.957, 2.184], [1.978, 5.935, 3.641], [0.0, 5.935, 5.097], [0.0, 3.957, 6.553], [1.978, 3.957, 8.01], [1.978, 5.935, 9.466], [0.0, 5.935, 10.922], [3.957, 0.0, 0.728], [5.935, 0.0, 2.184], [5.935, 1.978, 3.641], [3.957, 1.978, 5.097], [3.957, 0.0, 6.553], [5.935, 0.0, 8.01], [5.935, 1.978, 9.466], [3.957, 1.978, 10.922], [3.957, 3.957, 0.728], [5.935, 3.957, 2.184], [5.935, 5.935, 3.641], [3.957, 5.935, 5.097], [3.957, 3.957, 6.553], [5.935, 3.957, 8.01], [5.935, 5.935, 9.466], [3.957, 5.935, 10.922]]}, "structure_after_relaxing": {"cell_A": [[7.914, 0.0, 0.0], [0.0, 7.914, 0.0], [0.0, 0.0, 11.603]], "symbols": ["Ge", "Ge", "Ge", "Ge", "Si", "Ge", "Si", "Ge", "Ge", "Ge", "Ge", "Ge", "Ge", "Ge", "Ge", "Ge", "Ge", "Si", "Ge", "Sn", "Ge", "Ge", "Si", "Sn", "Ge", "Ge", "Ge", "Si", "Si", "Si", "Sn", "Sn"], "positions_A": [[-0.016, 0.006, 0.726], [1.938, -0.004, 2.227], [1.872, 1.978, 3.589], [0.01, 1.947, 5.08], [0.011, 0.016, 6.472], [1.906, 0.012, 7.946], [1.896, 1.976, 9.338], [-0.011, 1.985, 10.803], [0.016, 3.953, 0.705], [1.925, 3.956, 2.23], [1.991, 5.929, 3.699], [-0.005, 5.959, 5.111], [-0.017, 3.935, 6.485], [1.959, 3.953, 7.951], [1.884, 5.945, 9.375], [0.07, 5.937, 10.941], [3.984, 0.039, 0.93], [5.984, -0.015, 2.212], [6.05, 1.948, 3.563], [3.954, 2.004, 5.061], [3.936, -0.086, 6.561], [5.996, 0.093, 7.863], [6.015, 2.005, 9.292], [3.969, 1.972, 10.829], [3.946, 3.92, 0.908], [5.992, 3.971, 2.21], [5.93, 5.962, 3.669], [3.968, 5.91, 5.122], [3.966, 4.043, 6.58], [5.943, 3.864, 7.861], [6.023, 5.91, 9.336], [3.882, 5.944, 10.972]]}}, "superlattice_before_relaxing": {"cell_A": [[7.914, 0.0, 0.0], [0.0, 7.914, 0.0], [0.0, 0.0, 33.756]], "symbols": ["Ge", "Si", "Si", "Si", "Ge", "Ge", "Si", "Si", "Ge", "Si", "Si", "Si", "Si", "Si", "Si", "Ge", "Ge", "Si", "Ge", "Si", "Si", "Ge", "Ge", "Ge", "Si", "Si", "Si", "Ge", "Si", "Ge", "Ge", "Si", "Ge", "Si", "Si", "Si", "Ge", "Si", "Si", "Si", "Ge", "Si", "Ge", "Si", "Si", "Si", "Si", "Ge", "Ge", "Ge", "Ge", "Ge", "Si", "Ge", "Si", "Ge", "Ge", "Ge", "Ge", "Ge", "Ge", "Ge", "Ge", "Ge", "Ge", "Si", "Ge", "Sn", "Ge", "Ge", "Si", "Sn", "Ge", "Ge", "Ge", "Si", "Si", "Si", "Sn", "Sn", "Ge", "Ge", "Ge", "Ge", "Ge", "Ge", "Ge", "Ge", "Ge", "Si", "Ge", "Sn", "Ge", "Ge", "Ge", "Si"], "positions_A": [[0.015, 0.026, 0.708], [1.975, 0.003, 2.1], [1.988, 1.986, 3.413], [0.032, 2.009, 4.752], [0.014, 7.906, 6.079], [2.006, 0.0, 7.513], [1.959, 2.011, 8.853], [0.031, 1.984, 10.217], [0.011, 3.932, 0.714], [2.003, 3.956, 2.076], [1.956, 5.929, 3.392], [0.008, 5.903, 4.73], [0.037, 3.963, 6.097], [1.976, 3.956, 7.483], [2.01, 5.902, 8.846], [0.033, 5.931, 10.207], [3.942, 7.883, 0.715], [5.94, 7.894, 2.069], [5.923, 1.99, 3.418], [3.923, 1.982, 4.779], [3.943, 0.026, 6.101], [5.909, 0.004, 7.461], [5.959, 1.987, 8.873], [3.928, 2.012, 10.244], [3.946, 3.986, 0.721], [5.912, 3.98, 2.045], [5.957, 5.926, 3.395], [3.948, 5.933, 4.757], [3.921, 3.932, 6.119], [5.939, 3.951, 7.431], [5.901, 5.925, 8.865], [3.923, 5.902, 10.237], [0.015, 0.026, 11.608], [1.975, 0.003, 13.0], [1.988, 1.986, 14.313], [0.032, 2.009, 15.652], [0.011, 3.932, 11.614], [2.003, 3.956, 12.977], [1.956, 5.929, 14.292], [0.008, 5.903, 15.631], [3.942, 7.883, 11.616], [5.94, 7.894, 12.97], [5.923, 1.99, 14.319], [3.923, 1.982, 15.679], [3.946, 3.986, 11.621], [5.912, 3.98, 12.946], [5.957, 5.926, 14.296], [3.948, 5.933, 15.658], [7.898, 0.006, 17.077], [1.938, 7.91, 18.578], [1.872, 1.978, 19.94], [0.01, 1.947, 21.431], [0.011, 0.016, 22.823], [1.906, 0.012, 24.297], [1.896, 1.976, 25.689], [7.903, 1.985, 27.154], [0.016, 3.953, 17.056], [1.925, 3.956, 18.58], [1.991, 5.929, 20.049], [7.909, 5.959, 21.462], [7.896, 3.935, 22.836], [1.959, 3.953, 24.302], [1.884, 5.945, 25.726], [0.07, 5.937, 27.292], [3.984, 0.039, 17.28], [5.984, 7.899, 18.563], [6.05, 1.948, 19.914], [3.954, 2.004, 21.412], [3.936, 7.828, 22.912], [5.996, 0.093, 24.214], [6.015, 2.005, 25.643], [3.969, 1.972, 27.18], [3.946, 3.92, 17.259], [5.992, 3.971, 18.561], [5.93, 5.962, 20.02], [3.968, 5.91, 21.473], [3.966, 4.043, 22.931], [5.943, 3.864, 24.212], [6.023, 5.91, 25.687], [3.882, 5.944, 27.323], [7.898, 0.006, 28.68], [1.938, 7.91, 30.181], [1.872, 1.978, 31.543], [0.01, 1.947, 33.034], [0.016, 3.953, 28.659], [1.925, 3.956, 30.183], [1.991, 5.929, 31.652], [7.909, 5.959, 33.065], [3.984, 0.039, 28.884], [5.984, 7.899, 30.166], [6.05, 1.948, 31.517], [3.954, 2.004, 33.015], [3.946, 3.92, 28.862], [5.992, 3.971, 30.164], [5.93, 5.962, 31.623], [3.968, 5.91, 33.076]]}, "superlattice_after_relaxing": {"cell_A": [[7.914, 0.0, 0.0], [0.0, 7.914, 0.0], [0.0, 0.0, 33.756]], "symbols": ["Ge", "Si", "Si", "Si", "Ge", "Ge", "Si", "Si", "Ge", "Si", "Si", "Si", "Si", "Si", "Si", "Ge", "Ge", "Si", "Ge", "Si", "Si", "Ge", "Ge", "Ge", "Si", "Si", "Si", "Ge", "Si", "Ge", "Ge", "Si", "Ge", "Si", "Si", "Si", "Ge", "Si", "Si", "Si", "Ge", "Si", "Ge", "Si", "Si", "Si", "Si", "Ge", "Ge", "Ge", "Ge", "Ge", "Si", "Ge", "Si", "Ge", "Ge", "Ge", "Ge", "Ge", "Ge", "Ge", "Ge", "Ge", "Ge", "Si", "Ge", "Sn", "Ge", "Ge", "Si", "Sn", "Ge", "Ge", "Ge", "Si", "Si", "Si", "Sn", "Sn", "Ge", "Ge", "Ge", "Ge", "Ge", "Ge", "Ge", "Ge", "Ge", "Si", "Ge", "Sn", "Ge", "Ge", "Ge", "Si"], "positions_A": [[-0.003, -0.01, 0.732], [1.974, -0.019, 2.11], [1.996, 1.993, 3.398], [0.039, 2.015, 4.755], [0.019, 7.919, 6.108], [2.009, 0.005, 7.55], [1.961, 2.012, 8.893], [0.036, 1.984, 10.258], [-0.007, 3.973, 0.711], [2.003, 3.985, 2.066], [1.947, 5.928, 3.427], [0.017, 5.901, 4.785], [0.043, 3.954, 6.131], [1.978, 3.95, 7.519], [2.012, 5.899, 8.881], [0.037, 5.927, 10.251], [3.965, 7.79, 0.761], [5.945, 7.866, 2.12], [5.919, 1.998, 3.424], [3.919, 1.986, 4.792], [3.94, 0.032, 6.128], [5.908, 0.01, 7.493], [5.959, 1.988, 8.916], [3.924, 2.015, 10.288], [3.968, 4.089, 0.732], [5.916, 4.016, 2.074], [5.97, 5.924, 3.463], [3.943, 5.93, 4.795], [3.918, 3.927, 6.151], [5.94, 3.945, 7.463], [5.901, 5.922, 8.901], [3.92, 5.895, 10.282], [0.021, 0.027, 11.65], [1.978, 0.005, 13.054], [1.984, 1.971, 14.402], [0.015, 1.968, 15.742], [0.017, 3.926, 11.665], [2.0, 3.947, 13.052], [1.959, 5.937, 14.352], [-0.012, 5.937, 15.656], [3.936, 7.885, 11.653], [5.936, 7.897, 12.995], [5.927, 1.974, 14.372], [3.939, 1.968, 15.747], [3.941, 3.979, 11.68], [5.916, 3.969, 12.994], [5.957, 5.933, 14.313], [3.971, 5.937, 15.691], [7.883, -0.049, 17.092], [1.969, 7.862, 18.517], [1.891, 1.979, 19.833], [0.02, 1.947, 21.342], [0.014, 0.022, 22.761], [1.898, 0.014, 24.257], [1.892, 1.976, 25.653], [7.903, 1.988, 27.121], [-0.007, 3.995, 17.056], [1.956, 3.999, 18.504], [2.014, 5.923, 20.026], [7.902, 5.958, 21.405], [7.898, 3.928, 22.778], [1.954, 3.951, 24.266], [1.882, 5.947, 25.692], [0.074, 5.937, 27.27], [3.985, 0.006, 17.131], [5.942, 7.883, 18.521], [6.019, 1.943, 19.859], [3.935, 2.004, 21.371], [3.933, 7.834, 22.883], [6.004, 0.097, 24.172], [6.02, 2.006, 25.606], [3.97, 1.973, 27.14], [3.96, 3.941, 17.111], [5.954, 3.978, 18.522], [5.897, 5.958, 19.987], [3.966, 5.906, 21.464], [3.964, 4.035, 22.905], [5.949, 3.86, 24.172], [6.025, 5.91, 25.653], [3.88, 5.952, 27.3], [7.9, 0.017, 28.652], [1.932, 7.936, 30.167], [1.872, 1.977, 31.588], [-0.02, 1.974, 33.065], [0.022, 3.948, 28.639], [1.928, 3.938, 30.177], [1.989, 5.939, 31.606], [7.917, 5.946, 33.029], [3.983, 0.052, 28.864], [5.99, 7.907, 30.142], [6.053, 1.953, 31.502], [3.986, 1.995, 33.039], [3.941, 3.915, 28.833], [5.99, 3.97, 30.135], [5.937, 5.965, 31.588], [3.964, 5.925, 33.013]]}, "run_times": ["r²SCAN+rVV10 relaxation of a strained layer in VASP, 2 runs (32 atoms): 1,680 to 1,712 s each on 16 vCPUs (AMD EPYC).", "r²SCAN and HSE06 levels of a strained layer in VASP, 2 runs (32 atoms): 989 to 5,760 s each on 16 vCPUs (Intel Xeon).", "r²SCAN levels of a strained layer, without and with spin–orbit coupling, in VASP, 2 runs (32 atoms): 548 to 628 s each on 16 vCPUs (AMD EPYC).", "r²SCAN relaxation of the superlattice in VASP (96 atoms): 1,111 s on 60 vCPUs (AMD EPYC)."]}